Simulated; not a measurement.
{"subject": "Segregation of Cl to the coincidence interface of Ir(111) with β-Si3N4(0001)", "series": ["Guests at the coincidence interface of Ir(111) with β-Si3N4(0001), in which the guest changes", "Cl at the interfaces of Ir (fcc), in which the other material or the faces that meet changes"], "method": "Plane-wave PAW r²SCAN, at a cutoff of 570 eV, with no spin–orbit coupling, zero-point energy or entropy. The periodic cell has 293 sites and one guest for every 1.60 nm² of the interface, 13.6 Å from its images. Its size is fixed, and its second interface, whose atoms are held, is 10.9 Å away across the Ir. The learned potential PET-MAD proposed forms at the interface from 148 starts. r²SCAN relaxed 6 of those forms, mostly the likeliest to be lowest. The perfect crystal, in a cell of 108 sites, was searched likewise. The starts had the guest both on sites and in holes, and an atom that it replaces goes to the perfect crystal. A guest beside a vacancy wasn't tried, and a large one may lie lower there. Nor was it tried on the sites of the Si3N4 or inside that, where it may lie lower. Relaxations ran to 0.015 eV/Å, looser than the program's default, on 2 k-points with a Gaussian smearing of 0.25 eV. Each energy is a single point on 16 k-points, at a smearing of 0.15 eV, with a search for lower electronic states, extrapolated to no smearing. In those the program solves a few k-points and interpolates to the rest, which isn't its default, and the search's trials take a coarser mesh. The other cells' meshes are about as dense. The other methods are such single points on r²SCAN's lowest structures, scaled to their own volume of Ir: PBEsol (480 eV, lengths × 0.9959) and RPBE (480 eV, lengths × 1.011). Neighbours are an element's atoms up to 1.25 times as far as its nearest. A segregation energy is a form's energy less that of the guest's lowest form in the perfect crystal, so a negative one means that the interface binds it. Whether the guest would dissolve or precipitate isn't tested.", "known_errors": "In our tests on 6 cases at interfaces, twice the area moved the lowest segregation energy by 0.04 eV on average (8% of the mean size, and at most 0.11 eV), and the change in the work of separation by 0.07 eV on average (8% of the mean size, and at most 0.18 eV). Harder searches on other potentials found a form over 0.05 eV lower, in the bulk or at the interface, in none of 20 random cases, and on the faces in 4 of 20. None of those tests had a compound wire or SiO2. ", "lab_check": "Too few measurements could be compared to pass or fail our segregation energies at interfaces. Against the only one, a loosely measured enthalpy at Al's interface with Al₂O₃, r²SCAN bound the guest too weakly, by 57% of the measured size.", "clean_interface": {"method": "r²SCAN", "surface_cells_of_wire_and_partner": [25, 3], "angle_between_their_shortest_lattice_vectors_deg": 30.0, "wire_strain_percent": 0, "partner_principal_strains_percent": [3.2, 3.2], "wire_thickness_A": 10.9, "partner_thickness_A": 12.0, "wire_atoms_in_a_full_layer": 25, "wire_atoms_added_at_the_interface": 0, "wires_outer_layers": [{"atoms": 25, "spacing_from_the_partners_first_layer_A": 2.03}], "pairs_across_the_interface": {"Ir-N": {"shortest_A": 2.04, "within_2.54_A": {"pairs_per_nm2": 9.4, "mean_A": 2.15}}, "Ir-Si": {"shortest_A": 2.26, "within_3.02_A": {"pairs_per_nm2": 13.7, "mean_A": 2.55}}}, "work_of_separation_J_m2": 2.36, "work_of_parting_one_layer_within_the_wire_J_m2": 4.24, "found_by": "learned potentials' searches over translations and the number of the wire's atoms, with the lowest forms relaxed in r²SCAN. The orientation and termination were chosen, and the interface was kept sharp."}, "in_the_perfect_crystal": [{"form": "in place of Ir", "r²SCAN": {"site_without_the_guest": {"neighbours": "12 Ir at a mean 2.72 Å", "Voronoi_volume_A3": 14.2}, "guest_off_that_site_A": 0.6, "guest_to_neighbours_A": {"Ir": [2.34, 2.34, 2.34, 2.84, 2.84, 2.84, 2.84, 2.84, 2.84]}, "guest_Voronoi_volume_A3": 14.7, "largest_move_of_the_host_A": 0.09, "guest_Bader_charge_e": -0.31}}], "at_the_interface": [{"form": "interstitial, 1.2 Å from the plane, towards the Si3N4", "such_places_per_nm2": 0.62, "r²SCAN": {"nearest_site_of_the_clean_cell_A": 2.35, "guest_to_neighbours_A": {"Ir": [2.3], "N": [2.78, 2.8, 2.83, 2.85, 2.87, 2.98, 3.4], "Si": [2.84, 2.93, 3.02, 3.16, 3.17, 3.38]}, "guest_Voronoi_volume_A3": 17.8, "largest_move_of_the_host_A": 0.28, "guest_Bader_charge_e": -0.46, "segregation_energy_eV": -4.24}}, {"form": "off its site, 0.4 Å from the plane, towards the Si3N4, with one Ir site left empty 1.9 Å away", "such_places_per_nm2": 0.62, "r²SCAN": {"site_without_the_guest": {"neighbours": "1 Si at a mean 2.52 Å, 9 Ir at a mean 2.72 Å and 4 N at a mean 3.44 Å", "Voronoi_volume_A3": 15.7}, "guest_off_that_site_A": 1.88, "guest_to_neighbours_A": {"Ir": [2.32, 2.32], "N": [2.7, 2.73, 3.06, 3.16, 3.22, 3.24], "Si": [2.77, 2.82, 2.87, 3.39, 3.44]}, "guest_Voronoi_volume_A3": 18.2, "largest_move_of_the_host_A": 0.19, "guest_Bader_charge_e": -0.38, "segregation_energy_eV": -3.86}}, {"form": "interstitial, 0.8 Å from the plane, towards the Si3N4", "such_places_per_nm2": 0.62, "r²SCAN": {"nearest_site_of_the_clean_cell_A": 2.32, "guest_to_neighbours_A": {"Ir": [2.35, 2.43, 2.67], "Si": [2.69, 2.72, 2.86, 3.17, 3.2, 3.34], "N": [2.7, 2.84, 2.86, 2.88, 3.02, 3.02]}, "guest_Voronoi_volume_A3": 15.9, "largest_move_of_the_host_A": 0.2, "guest_Bader_charge_e": -0.4, "segregation_energy_eV": -3.79}}, {"form": "in place of Ir, 0.2 Å from the plane (the roomiest site)", "such_places_per_nm2": 0.62, "r²SCAN": {"site_without_the_guest": {"neighbours": "9 Ir at a mean 2.67 Å, 3 N at a mean 3.32 Å and 2 Si at a mean 3.48 Å", "Voronoi_volume_A3": 16.7}, "guest_off_that_site_A": 1.12, "guest_to_neighbours_A": {"Ir": [2.39, 2.4, 2.62], "N": [2.78, 2.98, 3.04], "Si": [3.01, 3.31, 3.47, 3.67]}, "guest_Voronoi_volume_A3": 19.2, "largest_move_of_the_host_A": 0.29, "guest_Bader_charge_e": -0.36, "segregation_energy_eV": -3.64}}, {"form": "off its site, 0.4 Å from the plane, towards the Si3N4, with one Ir site left empty 2.0 Å away", "such_places_per_nm2": 0.62, "r²SCAN": {"site_without_the_guest": {"neighbours": "1 Si at a mean 2.47 Å, 9 Ir at a mean 2.73 Å and 4 N at a mean 3.47 Å", "Voronoi_volume_A3": 15.7}, "guest_off_that_site_A": 2.02, "guest_to_neighbours_A": {"Ir": [2.28, 2.36], "Si": [2.69, 2.74, 3.03, 3.22], "N": [2.73, 2.78, 2.98, 3.03, 3.21, 3.34]}, "guest_Voronoi_volume_A3": 18.3, "largest_move_of_the_host_A": 0.25, "guest_Bader_charge_e": -0.41, "segregation_energy_eV": -3.45}}, {"form": "in place of Ir, 0.4 Å from the plane", "such_places_per_nm2": 0.62, "r²SCAN": {"site_without_the_guest": {"neighbours": "1 N at a mean 2.37 Å and 9 Ir at a mean 2.74 Å", "Voronoi_volume_A3": 15.5}, "guest_off_that_site_A": 0.93, "guest_to_neighbours_A": {"Ir": [2.32, 2.34, 2.77], "N": [2.83, 2.85, 2.92, 3.25], "Si": [3.19, 3.25, 3.46, 3.56]}, "guest_Voronoi_volume_A3": 17.5, "largest_move_of_the_host_A": 0.41, "guest_Bader_charge_e": -0.36, "segregation_energy_eV": -3.38}}], "lowest_form": {"segregation_energy_eV": {"r²SCAN": -4.24, "PBEsol": -4.24, "RPBE": -3.77}, "agreement": "The methods agree on the sign. In r²SCAN, PBEsol and RPBE the interface binds the guest. They span 0.47 eV, or 11% of the largest."}, "cohesion": {"method": "The cell is parted between its two materials by 13 Å of vacuum, with a dipole correction, and relaxed. The change in the work of separation is the guest's energy on the faces less that in its lowest form at the interface (Rice and Wang's measure), so a positive one strengthens it and a negative one embrittles it. This is ideal brittle parting, with no plasticity, and it matters only as far as the guest gathers there. r²SCAN relaxed 2 of the potential's forms on the faces. The two materials stay joined at the cell's second interface.", "lab_check": "This sort missed its lab check, of the sign of a guest's effect on adhesion. With the guest in the lowest form that counted on either face, r²SCAN (in some cases r²SCAN+rVV10) had the right sign in 12 of 13 cases where it lowers a measured adhesion, and in 6 of 11 where it raises one (3 of 11 before we found values on oxides' faces unsound, and stopped counting them). With the guest kept on the wire's face those were 9 of 13 and 9 of 11. Most of the measurements are loose, and a bare face can be far more reactive than a real one.", "doubts": ["Some of these results are doubtful; see the notes after them."], "with_the_guest_on_the_face_of_the_wire": {"form": "added, 1.9 Å beyond the outermost plane of the face of Ir", "r²SCAN": {"guest_to_neighbours_A": {"Ir": [2.49, 2.49, 2.49]}, "largest_move_of_the_host_A": 0.07, "guest_Bader_charge_e": -0.37, "change_in_work_function_eV": -0.12, "segregation_energy_eV": -6.26}, "change_in_work_of_separation_eV_per_guest": {"r²SCAN": -2.02, "PBEsol": -1.75, "RPBE": -2.13}, "at_this_coverage": {"r²SCAN": {"J_m2": -0.2, "percent_of_the_clean_work": -8.6}}, "agreement": "The methods agree on the sign. In r²SCAN, PBEsol and RPBE it lowers the work of this parting, which isn't the easiest. They span 0.38 eV, or 18% of the largest."}, "with_the_guest_on_the_face_of_the_other_material": {"form": "added, 1.6 Å beyond the outermost plane of the face of Si3N4", "r²SCAN": {"guest_to_neighbours_A": {"Si": [2.03]}, "largest_move_of_the_host_A": 0.37, "guest_Bader_charge_e": -0.78, "change_in_work_function_eV": 1.07, "segregation_energy_eV": -6.56}, "change_in_work_of_separation_eV_per_guest": {"r²SCAN": -2.32, "PBEsol": -1.9, "RPBE": -2.61}, "at_this_coverage": {"r²SCAN": {"J_m2": -0.23, "percent_of_the_clean_work": -9.8}}, "agreement": "The methods agree on the sign. In r²SCAN, PBEsol and RPBE it lowers the work of separation of the interface. They span 0.71 eV, or 27% of the largest."}, "notes_on_the_results": {"doubts": ["In r²SCAN, on the faces, the final single point has forces of up to 0.27 eV/Å, so the form may lie somewhat lower.", "So its faces are metastable, and the value of a guest that disturbs them is unsure by up to about 0.8 eV.", "The bare Si3N4 is rough and soft. "]}}, "structure": {"about": "The lowest form at the interface, relaxed in r²SCAN, in Å, from the guest outwards. The interface is normal to z.", "cell": [[13.593, 0.0, 0.0], [-6.797, 11.772, 0.0], [-0.662, -0.207, 22.904]], "atoms": "Cl 0.00 0.00 0.00; Ir -0.29 0.06 -2.28; N -0.35 2.51 1.15; N -2.59 1.06 -0.11; N 0.07 -2.83 -0.16; Si 1.44 2.23 1.00; N 2.17 1.72 -0.70; N 2.21 -1.31 1.27; Si -1.55 2.48 -0.15; N -2.19 -1.59 1.26; Si -1.67 -2.51 -0.13; Ir 2.35 0.03 -2.03; Si -2.91 0.05 1.22; Si 1.09 -2.71 1.21; Ir 0.97 -2.36 -2.12; Si 3.19 -1.11 -0.14; N 1.91 1.31 2.49; Ir 1.15 2.43 -2.29; Ir -2.98 0.25 -1.99; Ir -1.72 -2.13 -2.37; N -2.32 0.91 2.65; N 0.12 -2.60 2.67; Si 2.66 -0.31 2.62; Ir -1.51 2.44 -2.43; Si -1.31 2.38 2.62; Si -1.66 -2.44 2.69; N 2.20 3.83 1.06; N -0.30 2.34 4.05; Ir 1.06 0.87 -4.49; Ir -0.28 -1.48 -4.47; N 4.74 -0.17 -0.16; N 2.15 -1.14 4.09; N 2.15 -4.11 1.14; Si 1.46 2.17 4.00; N -2.56 4.03 -0.13; N -4.65 -0.13 1.23; N -2.49 -4.14 -0.12; Ir -1.66 0.85 -4.47; Ir 3.77 2.39 -1.96; N -2.12 -1.56 4.13; N 4.22 -2.60 0.01; Si 1.13 -2.59 4.09; Si -2.84 0.06 4.09; Ir 3.78 -2.42 -2.16; Ir 2.39 -1.49 -4.30; Ir -0.26 -4.68 -2.13; N -0.05 5.15 -0.13; N 4.44 -0.14 2.62; N -2.37 3.82 2.60; Ir -0.12 4.77 -2.18; N -4.66 -2.57 -0.09; Ir -4.42 -2.16 -2.11; N 4.69 2.36 1.26; N -2.38 -4.06 2.67; Si 5.19 1.53 -0.17; Si 1.08 5.20 1.16; Ir -4.39 2.49 -2.28; N -4.65 2.71 1.30; Ir 5.06 0.01 -2.30; Ir -0.23 3.27 -4.48; Si 3.86 -3.80 1.26; N -0.31 -5.39 1.34; Si -4.28 3.57 -0.16; Si -1.26 -5.43 -0.10; Ir -3.08 -1.44 -4.43; Si -5.27 -1.74 1.26; Ir 2.43 -4.64 -2.30; Si 3.98 3.99 1.16; Ir -2.95 -4.55 -2.22; Ir 2.46 4.80 -2.30; N 0.12 5.24 2.65; Ir 3.76 0.86 -4.44; Si -1.68 5.65 -0.21; Si -5.66 1.31 1.20; N 2.18 3.79 4.04; N 1.95 1.31 5.47; Ir 1.06 -3.83 -4.45; Ir -2.91 4.71 -2.23; N 4.43 -2.98 2.71; Si 5.74 -1.69 -0.15; Si 1.39 -5.71 1.20; Si 5.17 1.48 2.68; Si -4.31 -4.23 -0.17; Ir 2.44 3.24 -4.48; N -2.32 0.91 5.52; Ir -1.65 -3.81 -4.46; Si -4.14 3.62 2.67; N 0.15 -2.59 5.54; Si -1.29 2.36 5.50; N -4.82 -2.63 2.71; N 2.17 -4.04 4.10; Si 2.68 -0.31 5.53; Ir -5.78 0.14 -2.14; N -4.61 -0.13 4.11; Si -1.33 -5.49 2.71; Ir -4.38 0.86 -4.40; Si -1.63 5.46 2.65; Ir -3.01 3.20 -4.49; Si -1.62 -2.43 5.57; Si 5.49 -1.58 2.71; Si -4.14 -4.25 2.68; N 4.68 2.35 4.11; Si 1.13 5.23 4.07; Ir 1.08 -0.70 -6.65; N -4.64 2.76 4.10; N -6.64 1.34 -0.26; Ir -0.30 1.65 -6.67; Si 3.94 -3.85 4.13; N -0.32 -5.50 4.14; Ir -1.65 -0.71 -6.66; N 6.57 -1.67 1.33; Si 3.94 3.97 4.08; Ir 5.12 -1.51 -4.45; Si -5.33 -1.75 4.12; Ir 3.77 -3.84 -4.46; N -2.34 3.80 5.50; Si -5.66 1.30 4.10; N 4.45 -0.12 5.57; Si 1.45 -5.66 4.09; N 4.66 -5.34 1.26; N -5.19 5.01 -0.12; Ir 1.08 5.59 -4.43; Ir 6.50 -2.29 -2.24; Ir -4.37 -3.81 -4.40; Ir 2.42 1.67 -6.67; N -2.35 -4.05 5.59; N -6.67 1.30 2.66; Ir -1.65 5.58 -4.45; N -0.29 2.35 6.93; Ir 5.18 -4.69 -2.22; Ir -0.29 -3.06 -6.66; Ir -5.72 -1.45 -4.37; N 2.19 -1.17 6.98; Si 1.47 2.16 6.93; N -2.10 -1.57 7.01; Si -2.84 0.05 6.95; Ir -3.03 1.65 -6.67; Si 1.15 -2.60 6.97; N 0.15 5.25 5.52; N -4.87 5.23 2.66; Ir 3.76 -0.69 -6.62; Ir 2.41 -3.04 -6.66; Si 5.17 1.50 5.56; N 4.47 -3.00 5.57; Ir -5.67 4.85 -2.13; Ir -7.05 2.45 -2.13; Si -4.11 3.61 5.52; N -4.85 -2.62 5.55; N 6.49 -1.57 4.14; Ir 1.07 4.02 -6.69; Ir -3.03 -3.04 -6.64; Si -1.62 5.42 5.52; Si -1.31 -5.49 5.57; Ir -1.67 4.01 -6.64; Ir -5.75 3.25 -4.40; Si 5.50 -1.55 5.58; Ir -4.40 -0.71 -6.67; Si -4.11 -4.24 5.56; N 2.20 3.79 6.99; N 4.68 -5.47 4.10; Ir -4.36 5.55 -4.39; N 2.20 -4.04 7.02; N -4.61 -0.12 7.01; Ir -7.11 0.87 -4.40; Ir 5.14 1.66 -6.60; Ir 1.04 -5.42 -6.61; Ir 3.80 4.01 -6.64; N 1.90 1.23 8.39; N -2.30 0.94 8.34; Ir -1.66 -5.42 -6.64; N 4.67 2.36 6.99; Ir 6.50 -3.84 -4.44; N -6.66 1.33 5.54; Si 1.16 5.24 6.94; N -4.61 2.76 6.96; Si -1.32 2.38 8.36; N 0.11 -2.69 8.38; Ir -0.30 0.07 -8.85; Si 2.69 -0.37 8.49; N -0.31 -5.50 7.01; Ir -4.40 4.01 -6.64; Ir -5.73 1.65 -6.64; Si 3.98 -3.86 7.00; Ir 5.11 -3.07 -6.66; Si 3.96 3.99 6.96; Si -5.33 -1.75 6.98; Si -1.64 -2.44 8.49; N -4.85 5.24 5.52; Si -5.66 1.33 6.98; Si 1.47 -5.66 6.96; Ir 2.39 0.10 -8.86; Ir -1.66 -2.28 -8.84; Ir 1.06 2.47 -8.88; Ir 6.49 -0.71 -6.61; Ir -3.01 0.06 -8.82; Ir 1.03 -2.28 -8.99; Ir 3.77 -5.42 -6.65; Ir -1.67 2.49 -8.89; Ir 7.91 -4.61 -2.20; N -2.32 3.80 8.34; N 4.47 -0.12 8.57; N 6.51 -1.55 7.01; N -2.33 -4.05 8.59; N 0.13 5.26 8.34; Ir 3.73 -2.27 -8.84; Ir 3.80 2.48 -8.86; N -4.73 -2.61 8.39; Ir -0.30 -4.63 -8.84; Ir -8.53 4.74 -2.14; Si -4.05 3.64 8.37; Ir -8.46 3.20 -4.31; Ir -7.11 5.59 -4.33; N 4.69 -5.48 6.96; Si 5.14 1.54 8.49; N 2.11 -1.38 9.73; N 4.59 -3.02 8.44; Si -1.60 5.37 8.37; Si 1.29 2.06 9.78; N -0.38 2.43 9.78; Ir -0.34 4.77 -8.88; N -8.90 4.86 -0.11; Si -1.29 -5.45 8.48; Ir 5.13 0.09 -8.80; Si -2.78 0.17 9.80; Ir -4.37 2.42 -8.88; Si 1.17 -2.80 9.75; N -2.17 -1.49 9.87; Ir 2.38 -4.64 -8.80; Ir -4.36 -2.29 -8.98; Si 5.57 -1.53 8.51; N 8.87 -5.12 1.26; Si -4.07 -4.25 8.48; Ir 2.44 4.83 -8.82; Ir -3.01 -4.61 -8.81; Ir -7.11 4.01 -6.60; Ir -2.98 4.77 -8.88; Ir -5.73 0.05 -8.86; N 2.03 3.71 9.74; N -9.14 4.83 2.65; Ir 7.85 -3.03 -6.64; Ir 6.51 -5.41 -6.65; N -4.59 0.08 9.75; N -6.68 1.43 8.42; N 2.38 -4.15 9.76; N -4.82 5.21 8.34; N 4.54 2.55 9.74; Ir -1.64 0.91 -10.95; N 8.96 -5.10 4.13; N -4.47 2.80 9.78; Ir 1.08 0.90 -11.06; Si -5.16 -1.63 9.76; Si 1.04 5.24 9.80; Ir 6.48 -2.29 -8.84; Si 3.80 4.08 9.75; Ir 5.10 -4.63 -8.88; Ir -0.37 -1.41 -11.17; N -0.20 -5.47 9.87; Si 4.18 -3.98 9.82; Si -5.65 1.56 9.81; Ir 2.44 -1.37 -11.10; Si 1.55 -5.77 9.81; Ir -7.08 2.45 -8.82; Ir -5.77 4.79 -8.82; Ir -0.30 3.21 -11.19; Ir 3.79 0.88 -10.98; N -9.13 4.83 5.52; Ir -3.02 -1.64 -11.24; Ir -1.67 -3.85 -10.99; Ir 2.50 3.31 -11.06; Ir -4.36 0.75 -11.05; Ir 0.91 -3.78 -11.26; N 6.74 -1.53 9.75; Ir -3.05 3.22 -11.19; Ir -9.78 5.60 -4.41; Ir 5.10 -1.47 -10.97; N 4.67 -5.62 9.79; Ir 3.64 -3.82 -11.04; Ir 0.99 5.58 -10.95; N 8.99 -5.08 7.01; Ir 9.22 -5.39 -6.62; Ir -1.67 5.59 -11.19; Ir 5.21 3.14 -11.10; Ir 7.86 -4.61 -8.84; Ir 6.47 0.84 -10.97; Ir -5.75 3.17 -11.04; Ir -4.38 5.53 -10.93; Ir 3.89 5.66 -11.24; Ir -8.45 4.82 -8.99; Ir 6.44 -3.82 -11.04; N -9.17 4.94 8.37; Ir 7.72 -1.52 -11.10; N 8.96 -5.17 9.87; Ir -7.02 5.58 -11.18; Ir 9.17 -3.93 -11.16"}, "run_times": ["relaxations with the learned potential PET-MAD, which propose the guest's sites, 3 runs (108 to 293 atoms): 163 to 2,855 s each on 16 vCPUs (AMD EPYC).", "r²SCAN relaxation, 3 runs (108 to 109 atoms): 135 to 346 s each on 8 vCPUs (AMD EPYC).", "r²SCAN single point, with a search for lower electronic states, in the DFT code (108 atoms): 302 s on 16 vCPUs (AMD EPYC).", "r²SCAN single point, with a search for lower electronic states, in the DFT code (108 atoms): 48 s on one H100.", "PBEsol stresses of the perfect crystal, for its lattice, in the DFT code (1 atoms): 5 s on 16 vCPUs (AMD EPYC).", "PBEsol single point, with a search for lower electronic states, in the DFT code, 7 runs (108 to 294 atoms): 21 to 110 s each on one H200.", "RPBE stresses of the perfect crystal, for its lattice, in the DFT code (1 atoms): 5 s on 16 vCPUs (AMD EPYC).", "RPBE single point, with a search for lower electronic states, in the DFT code, 7 runs (108 to 294 atoms): 21 to 95 s each on one H200.", "r²SCAN relaxation, 6 runs (293 to 294 atoms): 16 to 35 s each on one H200.", "r²SCAN relaxation, 6 runs (293 to 294 atoms): 509 to 715 s each on 16 vCPUs (AMD EPYC).", "r²SCAN single point, with a search for lower electronic states, in the DFT code, 10 runs (293 to 294 atoms): 99 to 267 s each on one H200."]}